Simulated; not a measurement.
{"what": "The passage of one W atom through monolayer GaSe with no defect.", "series": ["Metals through monolayer GaSe with no defect (the metal changes)", "W through openings in monolayer GaSe (the opening changes)", "W through sheets with no defect (the sheet changes)"], "method": "Plane-wave PAW DFT in our DFT code, with a smooth cutoff about 450 eV, Gaussian smearing of 0.01 eV, a dipole correction and a search for lower electronic states at each minimum and top. Structures, and every value that names no other method, are from r²SCAN+rVV10 on Γ alone, at its own lattice constant. The values of HSE06+rVV10, rev-vdW-DF2, RPBE are single points at those structures, and not their own minima or saddles. HSE06's rVV10 has our DFT code's own fitted damping. RPBE has no dispersion. Each value under energies includes the change that r²SCAN+rVV10 gave on a Γ-centred 3×3 k-mesh. The periodic cell is neutral, with one guest, and the sheet free-standing, with no substrate, metal film or field. Energies are static, with no zero-point or thermal terms, and with collinear spin and no spin–orbit coupling.", "search": "The learned potential PET-MAD-S 1.6 proposed the structures: it dropped the atom on up to ten spots of each face (or of one, where they're alike) and put it at 16 random places in the sheet, all within 2.8 Å of the cell's middle, and relaxed 5 ways through, of which 1 had its minima relaxed in DFT. The minima and tops given here were then relaxed in r²SCAN+rVV10, with every atom free and the cell fixed, the tops by a climbing elastic band. The atom was also dropped on any of the usual sites that those lacked in r²SCAN+rVV10 itself. The path is the lowest over all those hops, which may be joined through copies by symmetry. Hops that looked far lower than the highest weren't climbed. No path was tried on which the atom stays behind in place of one of the sheet's, so a lower route may exist.", "lab_check": "The barriers are unchecked, as we found no measured one for a metal's passage through a known opening. Against related measurements, mostly on supported sheets or bulk crystals, r²SCAN+rVV10 missed two of our marks. Taking a top under the free atom's energy plus 0.3 eV as passable, it gave 4 of 5 reported outcomes (3 of them inferred with DFT's help), but not the only one that was blocked, Au at bilayer silica. For K on graphene it gave a binding 46% (0.46 eV) stronger, and a height just over 7% lower, than those on graphite, against marks of 25% and 7%. It met our marks on 6 bond lengths in graphene's holes (1.2% off on average; 4 are EXAFS fits of N-doped carbon powders) and on adatoms' sites and magnetism (5 of 6 right, but not Co's site).", "known_errors": "The search can miss a lower path or minimum. A second one, with other random starts and twice the effort, moved 5 of 58 random cases' barriers by over 0.1 eV: one down by 0.4 eV (53%), and four up by 8 to 14%. Another learned potential led DFT to a barrier over 0.1 eV lower in 2 of 27 (by 4 to 5%), and to such a deeper minimum in 1 of 28 (by 7% of its binding). Cells about twice as large moved 10 barriers by 0.05 eV on average (1.5% of their mean, but 45% of the smallest), and their binding energies by up to 7%, though the cases that depend most on the k-mesh weren't among them. In 4 cases VASP, on the same structures, differed by up to 0.02 eV in the barrier (at most 8%) and up to 0.13 eV in the binding energy (29% of that one).", "definitions": "A minimum counts if the guest has pulled none of the sheet's atoms from its place, or else only where no other was found. A landing is the lowest such one that an atom dropped from that side relaxed into, which can lie within the sheet, or at which the proposed paths stopped at over 2.9 Å from the middle on that side, if the way from there has the same top. A barrier is the path's top over that landing, so it leaves out the energy to get away again afterwards. The binding energy is the free atom's and the empty sheet's, less that of the deepest minimum that counts, which needn't lie on the path. A height is over the sheet's middle plane, as that lies about the atom. The solid metal is bcc W. An atom is out of its place if it has lost over half of its bonds or, except at a landing, if the guest has taken its site. Such exchanges weren't searched for, and can lie much deeper.", "doubts": ["Some of these results are doubtful; see the notes after them."], "empty_sheet": {"cell": "Ga32Se32", "unstrained_lattice_constant_A": 3.751, "faces_are_alike": true, "widest_straight_channel_radius_to_the_nuclei_A": 2.17, "cell_moment_muB": {"r²SCAN+rVV10": 0.0, "HSE06+rVV10": 0.0, "rev-vdW-DF2": 0.0, "RPBE": 0.0}, "highest_filled_and_lowest_empty_level_from_the_upper_vacuum_eV": {"r²SCAN+rVV10": [-6.15, -3.47], "HSE06+rVV10": [-6.45, -3.37]}}, "free_atom_moment_muB": {"r²SCAN+rVV10": 6.0, "HSE06+rVV10": 6.0, "rev-vdW-DF2": 6.0, "RPBE": 6.0}, "outcome": "A trap lies on the path, out of which the atom has to climb about 3.6 eV in r²SCAN+rVV10, more than the barrier from above.", "energies": {"barrier_from_above_eV": {"r²SCAN+rVV10": 0.34, "HSE06+rVV10": 0.32, "rev-vdW-DF2": 0.15, "RPBE": 0.34}, "binding_energy_eV": {"r²SCAN+rVV10": 4.21, "HSE06+rVV10": 4.35, "rev-vdW-DF2": 4.67, "RPBE": 3.75}, "top_over_the_free_atom_eV": {"r²SCAN+rVV10": -0.65, "HSE06+rVV10": -0.67, "rev-vdW-DF2": -1.05, "RPBE": -0.27}, "top_over_the_deepest_minimum_eV": {"r²SCAN+rVV10": 3.56, "HSE06+rVV10": 3.68, "rev-vdW-DF2": 3.62, "RPBE": 3.48}, "deepest_minimum_over_the_solid_metal_eV": {"r²SCAN+rVV10": 4.15}, "top_over_the_solid_metal_eV": {"r²SCAN+rVV10": 7.71}}, "agreement": {"barrier_from_above": "The 4 functionals span 0.19 eV (56% of r²SCAN+rVV10's value), and agree on the sign.", "binding_energy": "The 4 functionals span 0.92 eV (22% of r²SCAN+rVV10's value), and agree on the sign.", "top_over_the_free_atom": "The 4 functionals span 0.78 eV (120% of r²SCAN+rVV10's value), and agree on the sign."}, "landing_from_above": {"height_A": 4.26, "nearest_neighbours_A": {"Se": [2.82, 2.82, 2.82]}, "guest_hirshfeld_moment_muB": 4.83, "guest_bader_charge_e": 0.31, "largest_move_of_a_sheet_atom_A": 0.06, "cell_moment_muB": {"r²SCAN+rVV10": 6.0, "HSE06+rVV10": 6.0, "rev-vdW-DF2": 6.0, "RPBE": 6.0}, "highest_filled_and_lowest_empty_level_from_the_upper_vacuum_eV": {"r²SCAN+rVV10": [-4.6, -3.62], "HSE06+rVV10": [-4.9, -3.52]}}, "deepest_minimum": {"height_A": -0.0, "nearest_neighbours_A": {"Ga": [2.54, 2.54, 2.54, 2.54, 2.54, 2.54], "Se": [2.89, 2.89]}, "guest_hirshfeld_moment_muB": 1.21, "guest_bader_charge_e": 0.13, "largest_move_of_a_sheet_atom_A": 0.52, "cell_moment_muB": {"r²SCAN+rVV10": 2.0, "HSE06+rVV10": 2.0, "rev-vdW-DF2": 2.0, "RPBE": 2.0}, "highest_filled_and_lowest_empty_level_from_the_upper_vacuum_eV": {"r²SCAN+rVV10": [-5.33, -4.19], "HSE06+rVV10": [-5.65, -3.97]}}, "top_of_the_path": {"height_A": 3.78, "nearest_neighbours_A": {"Se": [2.57, 2.76, 2.76], "Ga": [2.59]}, "guest_hirshfeld_moment_muB": 4.38, "guest_bader_charge_e": 0.47, "largest_move_of_a_sheet_atom_A": 0.29, "cell_moment_muB": {"r²SCAN+rVV10": 4.0, "HSE06+rVV10": 6.0, "rev-vdW-DF2": 4.0, "RPBE": 4.0}, "about_the_moments": "On the finer k-mesh r²SCAN+rVV10 gives the cell 6.0 μB, so these moments, and the splitting of any levels, come partly from the coarser one.", "highest_filled_and_lowest_empty_level_from_the_upper_vacuum_eV": {"r²SCAN+rVV10": [-4.45, -3.98], "HSE06+rVV10": [-4.52, -3.98]}, "energy_of_bending_the_sheet_alone_eV": 0.37}, "path": {"about": "From above to below, in r²SCAN+rVV10, without the finer mesh. Energies count from the landing from above, and the images' include the smearing's entropy.", "steps": [{"minimum_eV": 0.0, "height_A": 4.26, "nearest_neighbours_A": {"Se": [2.82, 2.82, 2.82]}}, {"hop": "climbed", "top_eV": 0.3, "images_height_A": [4.26, 3.78, 3.2, 2.97, 2.89, 2.49], "images_eV": [0.0, 0.3, -1.23, -1.64, -1.97, -2.85], "images_cell_moment_muB": [6.0, 6.0, 0.0, 0.0, 0.0, 0.0]}, {"minimum_eV": -2.85, "height_A": 2.49, "nearest_neighbours_A": {"Se": [2.22, 2.72, 2.72], "Ga": [2.49, 2.49, 2.73]}}, {"hop": "climbed", "top_eV": -1.65, "images_height_A": [2.49, 2.45, 2.24, 0.98, 0.43, 0.25, -0.0], "images_eV": [-2.85, -2.46, -1.65, -2.03, -2.24, -2.4, -3.26], "images_cell_moment_muB": [0.0, 0.0, 0.0, 0.0, 0.0, 0.0, 2.0]}, {"minimum_eV": -3.26, "height_A": -0.0, "nearest_neighbours_A": {"Ga": [2.54, 2.54, 2.54, 2.54, 2.54, 2.54], "Se": [2.89, 2.89]}}, {"hop": "not climbed, as it looked far lower than the highest"}, {"minimum_eV": -2.85, "height_A": -2.49, "nearest_neighbours_A": {"Se": [2.22, 2.72, 2.72], "Ga": [2.49, 2.49, 2.73]}}, {"hop": "a copy of another by symmetry", "top_eV": 0.3, "images_height_A": [-2.49, -2.89, -2.97, -3.2, -3.78, -4.26], "images_eV": [-2.85, -1.97, -1.64, -1.23, 0.3, 0.0], "images_cell_moment_muB": [0.0, 0.0, 0.0, 0.0, 6.0, 6.0]}, {"minimum_eV": 0.0, "height_A": -4.26, "nearest_neighbours_A": {"Se": [2.82, 2.82, 2.82]}}]}, "structures": {"about": "Cartesian positions in Å, from r²SCAN+rVV10, of the guest and of 24 of the sheet's atoms about its way.", "cell": [[15.003, 0.0, 0.0], [-7.501, 12.993, 0.0], [0.0, 0.0, 19.0]], "empty": ["Ga 0.00 2.17 1.22", "Ga 0.00 2.17 -1.22", "Se 1.88 1.08 2.37", "Se 1.88 1.08 -2.37", "Ga 1.88 -1.08 1.22", "Ga 1.88 -1.08 -1.22", "Se 3.75 -2.17 2.37", "Se 3.75 -2.17 -2.37", "Ga -3.75 -4.33 1.22", "Ga -3.75 -4.33 -1.22", "Ga -5.63 -1.08 1.22", "Ga -5.63 -1.08 -1.22", "Se -3.75 -2.17 2.37", "Se -3.75 -2.17 -2.37", "Ga -3.75 2.17 1.22", "Ga -3.75 2.17 -1.22", "Se -1.88 1.08 2.37", "Se -1.88 1.08 -2.37", "Ga 0.00 -4.33 1.22", "Ga 0.00 -4.33 -1.22", "Ga -1.88 -1.08 1.22", "Ga -1.88 -1.08 -1.22", "Se 0.00 -2.17 2.37", "Se 0.00 -2.17 -2.37"], "landing_from_above": ["W 0.00 0.00 4.26", "Ga 0.00 2.18 1.20", "Ga 0.00 2.17 -1.23", "Se 1.84 1.06 2.41", "Se 1.88 1.09 -2.37", "Ga 1.89 -1.09 1.20", "Ga 1.88 -1.09 -1.23", "Se 3.75 -2.17 2.38", "Se 3.76 -2.17 -2.38", "Ga -3.75 -4.33 1.22", "Ga -3.75 -4.33 -1.22", "Ga -5.62 -1.08 1.22", "Ga -5.62 -1.08 -1.22", "Se -3.75 -2.17 2.38", "Se -3.76 -2.17 -2.39", "Ga -3.77 2.18 1.22", "Ga -3.77 2.17 -1.22", "Se -1.84 1.06 2.41", "Se -1.88 1.09 -2.37", "Ga 0.00 -4.35 1.22", "Ga 0.00 -4.35 -1.22", "Ga -1.89 -1.09 1.20", "Ga -1.88 -1.09 -1.23", "Se 0.00 -2.12 2.41", "Se 0.00 -2.17 -2.37"], "deepest_minimum": ["W 0.00 -2.16 0.00", "Ga 0.00 2.13 1.22", "Ga 0.00 2.13 -1.22", "Se 1.89 1.12 2.42", "Se 1.89 1.11 -2.42", "Ga 1.81 -1.12 1.45", "Ga 1.81 -1.12 -1.45", "Se 3.79 -2.17 2.42", "Se 3.79 -2.17 -2.42", "Ga -3.72 -4.31 1.22", "Ga -3.72 -4.31 -1.22", "Ga -5.63 -1.08 1.21", "Ga -5.62 -1.08 -1.21", "Se -3.79 -2.17 2.42", "Se -3.79 -2.17 -2.41", "Ga -3.76 2.16 1.21", "Ga -3.76 2.16 -1.22", "Se -1.89 1.11 2.41", "Se -1.89 1.12 -2.42", "Ga 0.00 -4.25 1.45", "Ga 0.00 -4.25 -1.45", "Ga -1.81 -1.12 1.45", "Ga -1.81 -1.12 -1.45", "Se 0.00 -2.16 2.89", "Se 0.00 -2.17 -2.89"], "top_of_the_path": ["W -1.71 -1.18 3.79", "Ga 0.02 2.20 1.21", "Ga 0.02 2.18 -1.22", "Se 1.87 1.09 2.39", "Se 1.88 1.08 -2.38", "Ga 1.92 -1.06 1.22", "Ga 1.89 -1.07 -1.21", "Se 3.78 -2.16 2.37", "Se 3.75 -2.17 -2.38", "Ga -3.77 -4.37 1.21", "Ga -3.75 -4.35 -1.22", "Ga -5.68 -1.06 1.20", "Ga -5.64 -1.07 -1.22", "Se -3.85 -2.20 2.39", "Se -3.75 -2.17 -2.34", "Ga -3.79 2.20 1.20", "Ga -3.77 2.17 -1.22", "Se -1.89 1.18 2.39", "Se -1.87 1.08 -2.34", "Ga 0.00 -4.38 1.22", "Ga 0.00 -4.35 -1.21", "Ga -1.87 -1.09 1.21", "Ga -1.86 -1.09 -1.22", "Se 0.22 -2.29 2.50", "Se 0.01 -2.17 -2.36"]}, "notes_on_the_results": {"doubts": ["The top is a crossing of two electronic states, and not a smooth saddle. Other functionals would put that crossing elsewhere, so their single points there are probably too low."]}, "run_times": ["relaxation with r²SCAN+rVV10 in our DFT code (4 atoms): 10 s on 8 vCPUs (AMD EPYC).", "starting structures, relaxed by the learned potential PET-MAD-S 1.6 (64 atoms): 26 s on 4 vCPUs (AMD EPYC).", "r²SCAN+rVV10 relaxations in our DFT code, with searches for lower electronic states, 10 runs (64 to 65 atoms): 45 to 707 s each on 16 vCPUs (AMD EPYC, Intel Xeon).", "a search for resting places and paths, by the learned potential PET-MAD-S 1.6 (65 atoms): 735 s on 8 vCPUs (AMD EPYC).", "r²SCAN+rVV10 climbing elastic band in our DFT code, with a search for lower electronic states at its top, 2 runs (65 atoms): 1,879 to 2,463 s each on 16 vCPUs (AMD EPYC).", "single points in our DFT code, with searches for lower electronic states, by r²SCAN+rVV10, rev-vdW-DF2, RPBE, 5 runs (1 to 65 atoms): 36 to 991 s each on 16 vCPUs (AMD EPYC).", "HSE06+rVV10 single point in our DFT code, started from r²SCAN+rVV10's, with searches for lower electronic states, 5 runs (1 to 65 atoms): 16 to 60 s each on one H200.", "single points in our DFT code, with searches for lower electronic states, by r²SCAN+rVV10 (64 atoms): 48 s on 16 vCPUs (AMD EPYC).", "r²SCAN+rVV10 relaxation of the solid metal in our DFT code (1 atoms): 9 s on 8 vCPUs (AMD EPYC)."]}